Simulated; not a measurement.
{"material": "amorphous Si₈₂Zr₁₈ oxynitride with 82% N", "family": "silicate glasses and oxynitrides", "design": {"base": "Si", "second": "Zr", "second_percent": 18, "third": null, "third_percent": 0, "fourth": null, "fourth_percent": 0, "nitrogen": 82}, "nominal_atomic_percent": {"N": 48.09, "O": 10.56, "Si": 33.91, "Zr": 7.44}, "method": "One cell of this glass, which learned potentials quenched from the melt and DFT then relaxed. One cell's values scatter about the glass's. Springs kept the hot anions from pairing. So fast a quench leaves more disorder than a real glass has, and the composition may really crystallise or unmix. VASP then calculated the cells in r²SCAN+rVV10 at one k-point, without spin. A cell counts as relaxed if no force is over 0.15 eV/Å. A learned potential proposes how the ions follow a strain or a field, and directions in which it slides are pinned. That can leave one cell's modulus a fifth too high. The moduli are Voigt's averages, an upper bound. Neighbours are counted within 1.32 times the cation's usual distance to its three nearest anions, and their means are over the cations. The mean bond length averages each kind of bond's median. The formation energy is from the elements' crystals and molecules, whose runs had their own cutoff and k-meshes, with no correction. The electrons' responses are plain r²SCAN's. The spectrum is of independent electrons on a finer mesh, with the empty bands raised by HSE06's shift. Tauc's line is fitted where α is 30,000 to 200,000 per cm, and no gap is given where it ends well below the cells' lowest transitions. The index is at 633 nm, from ε∞ in a finite field, with that spectrum's dispersion.", "check_against_measurements": {"summary": "Against measurements on dense films and bulk glasses of oxides and oxynitrides, this method's mean error, and its root-mean-square error in a change, were: density 1% low and 5% (45 cases); Young's modulus 18% low and 21% (29 cases); index 1% high and 3% (34 cases); dielectric constant κ 3% low and 37% (76 cases); Tauc gap 13% low and 23% (31 cases, and 1 with no value). Over amorphous materials of all sorts, they were 1% high and 2% for 50 bond lengths, and 1% high and 13% for 53 coordination numbers. No formation energy or thermal conductivity was compared.", "properties": {"density": {"bar": "met", "least_change_taken_as_resolved": "12%"}, "Young's modulus": {"bar": "missed, with an error in a change of 21% (23% among films), against a bar of 11% and 64% for predicting no change", "least_change_taken_as_resolved": "26%"}, "refractive index": {"bar": "missed, with an error in a change of 4.1% among films, against a bar of 3.5% and 19% for predicting no change", "least_change_taken_as_resolved": "7%"}, "dielectric constant κ": {"bar": "missed, with an error in a change of 37% (45% among films), against a bar of 15% and 90% for predicting no change", "least_change_taken_as_resolved": "45%"}, "Tauc gap": {"bar": "missed, with an error in a change of 23%, against a bar of 9% and 39% for predicting no change", "least_change_taken_as_resolved": "26%"}, "mean bond length": {"bar": "missed, with an error in a change of 2.7% among films, against a bar of 2% and 22% for predicting no change", "least_change_taken_as_resolved": "4%"}, "mean coordination number": {"bar": "missed, with an error in a change of 13% (15% among films), against a bar of 10% and 69% for predicting no change", "least_change_taken_as_resolved": "17%"}}}, "atoms_in_the_cell": {"N": 50, "O": 11, "Si": 35, "Zr": 8}, "density_g_per_cm3": 3.561, "youngs_modulus_gpa": 189.25, "mean_coordination": 4.279, "mean_bond_length_angstrom": 1.829, "formation_energy_ev_per_atom": -1.481, "static_dielectric_constant": 10.668, "refractive_index": 2.132, "tauc_gap_ev": 3.49, "bulk_modulus_gpa": 129.78, "shear_modulus_gpa": 75.281, "electronic_dielectric_constant": 4.359, "hse06_gap_between_levels_at_gamma_ev": 3.531, "failures": [], "structure_from_the_learned_potential": {"cubic_cell_side_angstrom": 10.63, "positions_angstrom": {"N": [[4.617, 3.691, 0.676], [3.041, 0.515, 6.145], [5.544, 5.22, 4.801], [7.191, 0.075, 3.807], [1.6, 6.053, 1.247], [5.501, 8.887, 0.144], [7.236, 7.781, 4.462], [3.855, 9.705, 8.513], [5.211, 1.06, 0.538], [5.605, 7.966, 8.152], [8.051, 8.333, 7.283], [10.386, 9.372, 1.502], [7.744, 10.614, 0.815], [0.182, 1.5, 1.759], [1.199, 5.125, 6.845], [3.484, 2.003, 2.518], [10.519, 3.048, 10.023], [7.061, 6.127, 6.795], [1.255, 3.713, 2.286], [9.245, 4.78, 7.748], [4.058, 6.93, 10.419], [5.808, 10.431, 6.362], [5.362, 2.564, 6.088], [8.849, 0.639, 6.807], [9.523, 9.387, 4.094], [9.577, 6.647, 5.607], [4.136, 4.778, 7.209], [8.214, 5.391, 3.405], [1.602, 1.536, 7.887], [1.538, 7.659, 9.672], [1.629, 8.638, 3.53], [2.359, 10.474, 1.454], [7.696, 3.613, 5.455], [2.51, 4.857, 9.477], [10.239, 4.341, 4.568], [10.211, 6.905, 2.735], [3.891, 7.2, 4.642], [2.098, 3.065, 5.184], [2.492, 2.104, 10.477], [10.519, 7.378, 7.935], [5.733, 6.637, 2.337], [1.617, 5.828, 4.18], [4.651, 2.784, 9.002], [5.829, 2.888, 3.3], [9.24, 8.775, 9.874], [7.905, 8.247, 2.073], [8.758, 2.3, 3.355], [6.911, 3.561, 8.017], [3.712, 4.872, 2.853], [6.565, 0.025, 8.88]], "O": [[3.636, 8.085, 2.012], [0.51, 0.351, 9.988], [4.004, 10.111, 3.57], [9.676, 4.445, 1.298], [9.913, 6.28, 10.494], [0.602, 1.065, 5.099], [1.288, 9.561, 7.811], [2.987, 6.92, 7.729], [7.498, 6.192, 9.489], [1.598, 7.894, 6.057], [7.226, 2.96, 0.049]], "Si": [[1.039, 1.863, 9.492], [3.415, 3.5, 10.048], [10.515, 5.928, 1.355], [8.688, 3.812, 4.07], [7.785, 4.515, 6.916], [7.159, 7.153, 8.243], [7.322, 6.809, 2.951], [0.672, 0.077, 0.979], [2.588, 10.621, 7.712], [9.763, 5.933, 4.07], [5.518, 9.733, 7.83], [2.428, 6.392, 10.412], [7.86, 9.154, 3.599], [1.204, 4.486, 5.225], [6.287, 10.41, 10.586], [0.122, 3.098, 1.13], [5.644, 2.628, 10.436], [8.744, 9.224, 0.865], [2.92, 9.355, 2.667], [4.449, 3.411, 2.373], [4.68, 6.042, 3.617], [10.456, 7.58, 9.652], [1.781, 1.704, 6.144], [10.628, 8.599, 3.02], [2.642, 5.258, 7.812], [2.2, 7.415, 4.65], [2.08, 5.139, 2.629], [6.038, 3.614, 4.852], [3.436, 1.165, 1.016], [4.918, 7.607, 1.163], [1.574, 7.899, 7.747], [5.18, 3.493, 7.567], [4.478, 8.299, 9.47], [10.288, 5.926, 7.042], [8.032, 7.327, 5.888]], "Zr": [[7.241, 1.472, 2.326], [9.471, 9.608, 7.955], [4.76, 0.729, 4.943], [1.592, 1.951, 3.293], [4.893, 6.518, 6.341], [8.61, 4.333, 9.723], [7.02, 1.348, 7.288], [9.215, 0.711, 4.756]]}}, "structure_relaxed_by_dft": {"cubic_cell_side_angstrom": 10.648, "positions_angstrom": {"N": [[4.618, 3.689, 0.688], [3.038, 0.51, 6.158], [5.546, 5.225, 4.822], [7.213, 0.077, 3.812], [1.598, 6.066, 1.245], [5.509, 8.908, 0.149], [7.264, 7.793, 4.461], [3.857, 9.716, 8.521], [5.234, 1.067, 0.559], [5.612, 7.982, 8.172], [8.063, 8.341, 7.287], [10.412, 9.382, 1.496], [7.76, 10.636, 0.819], [0.183, 1.504, 1.767], [1.21, 5.13, 6.857], [3.485, 2.017, 2.525], [10.543, 3.049, 10.046], [7.067, 6.127, 6.801], [1.247, 3.727, 2.293], [9.263, 4.777, 7.756], [4.06, 6.95, 10.453], [5.835, 10.449, 6.375], [5.362, 2.566, 6.097], [8.864, 0.609, 6.819], [9.542, 9.41, 4.096], [9.591, 6.653, 5.621], [4.163, 4.793, 7.23], [8.243, 5.402, 3.41], [1.604, 1.535, 7.903], [1.544, 7.669, 9.677], [1.635, 8.65, 3.538], [2.368, 10.497, 1.464], [7.705, 3.605, 5.458], [2.525, 4.87, 9.493], [10.25, 4.341, 4.588], [10.222, 6.922, 2.739], [3.896, 7.204, 4.663], [2.097, 3.068, 5.185], [2.504, 2.111, 10.494], [10.532, 7.386, 7.949], [5.749, 6.642, 2.34], [1.594, 5.845, 4.183], [4.664, 2.808, 9.029], [5.836, 2.905, 3.301], [9.256, 8.809, 9.879], [7.923, 8.265, 2.07], [8.759, 2.31, 3.345], [6.923, 3.567, 8.02], [3.71, 4.885, 2.869], [6.566, 0.028, 8.901]], "O": [[3.664, 8.108, 2.04], [0.537, 0.353, 10.015], [4.007, 10.145, 3.583], [9.697, 4.462, 1.285], [9.936, 6.31, 10.51], [0.594, 1.073, 5.107], [1.283, 9.571, 7.819], [2.994, 6.932, 7.748], [7.515, 6.211, 9.496], [1.601, 7.902, 6.07], [7.238, 2.974, 0.044]], "Si": [[1.049, 1.868, 9.512], [3.424, 3.512, 10.069], [10.527, 5.952, 1.356], [8.701, 3.822, 4.072], [7.802, 4.516, 6.919], [7.172, 7.17, 8.244], [7.343, 6.821, 2.953], [0.677, 0.076, 0.986], [2.582, 10.629, 7.723], [9.8, 5.943, 4.082], [5.526, 9.755, 7.845], [2.429, 6.406, 10.429], [7.879, 9.171, 3.599], [1.201, 4.489, 5.236], [6.301, 10.429, 10.607], [0.113, 3.107, 1.133], [5.655, 2.641, 10.46], [8.763, 9.241, 0.856], [2.925, 9.375, 2.681], [4.45, 3.423, 2.387], [4.692, 6.052, 3.626], [10.476, 7.608, 9.667], [1.781, 1.705, 6.159], [10.645, 8.614, 3.024], [2.656, 5.263, 7.823], [2.203, 7.424, 4.659], [2.076, 5.157, 2.633], [6.04, 3.615, 4.86], [3.448, 1.179, 1.022], [4.933, 7.626, 1.172], [1.573, 7.905, 7.761], [5.196, 3.488, 7.583], [4.485, 8.307, 9.492], [10.31, 5.93, 7.054], [8.047, 7.335, 5.894]], "Zr": [[7.239, 1.471, 2.326], [9.501, 9.603, 7.946], [4.759, 0.723, 4.972], [1.593, 1.958, 3.284], [4.9, 6.524, 6.358], [8.622, 4.355, 9.73], [7.044, 1.346, 7.307], [9.23, 0.725, 4.755]]}}, "run_times": ["melt and quench on the learned potential PET-MAD-S 1.6 (with VASP's single points, to correct its pressure), 6 runs (97 to 104 atoms): 6,626 to 8,564 s each on 4 vCPUs (AMD EPYC).", "r²SCAN+rVV10 relaxation in VASP, 6 runs (97 to 104 atoms): 256 to 514 s each on 16 vCPUs (AMD EPYC, Intel Xeon).", "r²SCAN response to a field in VASP, 4 runs (97 to 104 atoms): 953 to 1,947 s each on 16 vCPUs (AMD EPYC).", "r²SCAN+rVV10 force constants in VASP, 4 runs (97 to 104 atoms): 361 to 1,047 s each on 16 vCPUs (AMD EPYC, Intel Xeon).", "r²SCAN+rVV10 elastic constants in VASP, 6 runs (97 to 104 atoms): 474 to 1,023 s each on 16 vCPUs (AMD EPYC, Intel Xeon).", "HSE06 levels in VASP, 4 runs (97 to 104 atoms): 101 to 198 s each on 16 vCPUs (AMD EPYC, Intel Xeon).", "r²SCAN optical spectrum in VASP, 4 runs (97 to 104 atoms): 462 to 660 s each on 16 vCPUs (AMD EPYC, Intel Xeon)."]}